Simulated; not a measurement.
{"formula": "KLiCeBr6", "space_group": "P-31c", "property": "band gap", "method": {"name": "HSE06, without phonons or spin–orbit coupling, but for the values that name the coupling", "program": "dft", "known_error": "In our three tests on gaps that end in an empty f level, HSE06 without spin–orbit coupling lay 0 to 1.1 eV above the measured optical gap."}, "notes": ["The change that spin–orbit coupling makes to the gap is from HSE06 made self-consistent with it.", "Coordinates of k are in the reciprocal axes of the conventional cell.", "The remaining notes are on the crystal's structure and ground state.", "r²SCAN leaves the 4f electron of trivalent Ce at the Fermi level, which can make an insulator a metal. A partly filled 4f shell has several states in r²SCAN, and a calculation can end in one that is up to 0.1 eV per atom above the lowest."], "caution": "The crystal's structure or ground state is in some doubt; see the notes after the results.", "values": {"band_gap_eV": 2.67, "gap_type": "direct", "valence_top_at": "Γ", "conduction_bottom_at": "Γ", "least_direct_gap_eV": 2.67, "band_gap_with_spin_orbit_eV": 2.43, "least_direct_gap_with_spin_orbit_eV": 2.43}, "structure": {"cell": {"a": 7.103, "c": 13.866}, "sites": [["K", "2b", 0, 0, 0], ["Li", "2c", "1/3", "2/3", 0.25], ["Ce", "2d", "2/3", "1/3", 0.25], ["Br", "12i", 0.0052, 0.3709, 0.1349]], "relaxed_in": "r²SCAN+rVV10", "starting_structure": "a calculated one from the Alexandria database"}, "ground_state": {"method": "r²SCAN+rVV10", "program": "dft", "energy_above_hull_meV_per_atom": 21, "band_gap_eV": 1.51, "magnetic_order": "none"}, "notes_on_the_results": {"notes": ["The valence bands are as high at a point near k = (0.16, 0.16, 0.5), to within 0.01 eV.", "The remaining notes are on the crystal's structure and ground state.", "Its Ce comes out tetravalent, with no moment, which is doubtful in a compound without N, O, F or Cl: in our tests Ce was trivalent in all 30 such compounds that had a gap and a measured structure, though most of their formulas ask for that. So the real crystal, if it exists, may have moments on Ce, and then a narrower gap or none, whatever the method's usual error."]}, "run_times": {"this_property": ["HSE06 single point with band energies (18 atoms, 32 k-points, bands at 1 k-point): 2.3 min on 32 vCPUs (Intel Xeon).", "HSE06 single point with band energies (18 atoms, 12 k-points, bands at 3 k-points): 75 s on 16 vCPUs (AMD EPYC).", "r²SCAN+SOC single point with band energies (18 atoms, 12 k-points, with a search for the band edges over many further k-points): 10 s on 16 vCPUs (AMD EPYC).", "HSE06+SOC single point with band energies (18 atoms, 12 k-points, bands at 1 k-point): 8.2 min on 32 vCPUs (Intel Xeon).", "r²SCAN single point, 2 runs (18 atoms): 14 s (32 k-points) and 20 s (75 k-points) on 4 vCPUs (Intel Xeon).", "r²SCAN single point with band energies, 3 runs (18 atoms, 32 k-points): from 7 s (bands at 28 k-points) to 9 s (bands at 24 k-points) on 16 vCPUs (AMD EPYC), summing to 23 s.", "Together these used 6.1 vCPU-hours."]}}